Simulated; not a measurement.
{"formula": "MoRhIr2", "space_group": "Amm2", "property": "orbital make-up of the electronic states", "method": {"name": "r²SCAN, with Löwdin's projections of the states", "program": "our DFT code", "known_error": "In our tests on 61 crystals, our DFT code and VASP agreed within 0.05 eV on a centre and 1 point on a share nine times in ten, but another choice of orbitals often changes a share by 10 to 60% of itself, and typically moves a centre by 0.1 eV, or by 0.3 for an early metal's d and 0.7 for a metal's p."}, "notes": ["Our DFT code projects the states on free atoms' orbitals, made orthogonal by Löwdin's method, and our own script averages over energy, so counts and shares are approximate.", "A shell's centre is the mean energy of the middle 80% of its filled states, over all its element's atoms, and its marks are the means around their 10% and 90% points. Its count includes its share of the bonds, so a formally empty shell has one too.", "Energies are from the Fermi level, and states are counted down to −12 eV, or −17 for Mo 4d. A shell may have gaps between its marks, so its centre is a mean and needn't be a level. Weight in a distant band can pull a mark far out, and the centre too.", "Densities of states are of both spins, and are converged to about 5%, except beside narrow peaks and in dips. Those at the Fermi level are averaged over about 0.1 eV, so beside a steep edge they take in its tail.", "The rest of the states lies in shells that aren't named, such as most elements' outer s, or in no orbital, as between the atoms. Most metals' empty p shells aren't projected on, so their neighbours' counts and shares take in part of that weight.", "These states are calculated without spin–orbit coupling, which would split Ir 5d."], "values": {"filled_shells": {"Mo 4d": {"electrons_per_atom": 5.1, "centre_eV": -3.64, "lower_mark_eV": -6.6, "upper_mark_eV": -1.1}, "Rh 4d": {"electrons_per_atom": 8.2, "centre_eV": -3.57, "lower_mark_eV": -6.2, "upper_mark_eV": -1.2}, "Ir 5d": {"electrons_per_atom": 7.8, "centre_eV": -4.01, "lower_mark_eV": -6.5, "upper_mark_eV": -1.4}}, "states_at_the_fermi_level_per_eV_per_atom": 0.63, "mean_states_per_eV_per_atom_in_ranges_from_the_fermi_level": {"−1.5 to 0 eV": 0.66, "−0.3 to 0 eV": 0.57, "0 to 0.3 eV": 0.74, "0 to 1.5 eV": 1.05}, "shares_at_the_fermi_level_percent": {"Ir 5d": 40, "Mo 4d": 27, "Rh 4d": 27, "the rest": 6}, "states_at_the_fermi_level_per_eV_per_atom_of_its_element": {"Mo 4d": 0.68, "Rh 4d": 0.67, "Ir 5d": 0.5}}, "structure": {"cell": {"a": 4.373, "b": 5.483, "c": 9.512}, "sites": [["Mo", "2a", 0, 0, 0], ["Mo", "2b", 0.5, 0, 0.3346], ["Rh", "4d", 0, 0.2492, 0.2508], ["Ir", "2a", 0, 0, 0.5016], ["Ir", "2b", 0.5, 0, 0.8342], ["Ir", "4e", 0.5, 0.249, 0.5855]], "relaxed_in": "r²SCAN", "starting_structure": "a calculated one from the Open Quantum Materials Database"}, "ground_state": {"method": "r²SCAN", "program": "our DFT code", "energy_above_hull_meV_per_atom": 0, "magnetic_order": "none"}, "notes_on_the_results": {"notes": ["Within 1.5 eV of the Fermi level the density of states, per eV and atom and averaged over about 0.1 eV, is highest (1.40) at the lower end of that range. Within 1.5 eV of the Fermi level it is lowest (0.42) at −0.70 eV."]}, "run_times": {"this_property": ["Our DFT code, r²SCAN single point with density of states (8 atoms, 8×8×8 k-mesh, 2,940-point k-mesh for the density of states): 42 s on 16 vCPUs (AMD EPYC)."]}}